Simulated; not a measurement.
{"formula": "Ga2O3", "space_group": "C2/m", "property": "point defect", "of": {"defect": "Gd on Ga's site", "site": ["Ga", "4i", 0.3413, 0, 0.1855]}, "method": {"name": "r²SCAN supercell at one k-point, searched from several starting structures in PBEsol, relaxed in VASP, given its energies by single points in our DFT code, corrected for its size, and set against HSE06's band edges, with VASP's changes of energy in a larger supercell of 160 atoms, with the 4f electrons of Gd held in the core, as many as Gd³⁺ has, but only in VASP", "program": "VASP 6.6.1 for the supercells' structures, with our DFT code for their energies, our DFT code for the band edges and the permittivity, and pydefect 0.10.1 for the correction", "known_error": "This sort of defect wasn't checked systematically, but donors' levels deeper than 0.1 eV were 0.4 eV from measured ones on average, and anion vacancies' 0.6 eV; any level at which the 4f shell of Gd gains or loses an electron is missing, and so is any charge that needs one; formation energies were 0.5 eV off for Schottky and Frenkel pairs, nearly all in halides, and a like calculation of neutral oxygen vacancies was 0.8 eV off; those tests had no larger supercell. All those tests but the oxygen vacancies' had VASP's energies for the supercells, and not our DFT code's. The cells weren't relaxed again in our DFT code, which would usually change the energies only slightly."}, "notes": ["O₂ is taken as no richer than at 1000 K and 1 bar, and all else is at 0 K.", "An electron that might trap itself beside it wasn't sought. Only the nearest neighbours are listed, so longer bonds may be left out. An element's sites are numbered in the order in which the structure lists them. HSE06 often makes so wide a gap too narrow, by a few tenths of an eV or, in the widest, by over 2 eV, so levels may lie further from one edge or both than is given, and one just inside the true gap may be missed. The edges' error also passes into the formation energies of charged states, and of those with a shallow or localised carrier.", "The remaining notes are on the crystal's structure and ground state.", "The gap in r²SCAN is typically 20 to 30% too narrow, by our tests."], "caution": "Some of these results are doubtful; see the notes after them.", "values": {"host_band_gap_eV": 4.18, "stable_charges": [0], "transition_levels": [], "formation_energy_with_fermi_level_at_valence_band_top_eV": {"0": 1.71}, "formation_energy_with_fermi_level_in_mid_gap_eV": 1.71, "growth_for_these_energies": {"favours_the_defect": "most", "chemical_potentials_from_elements_at_0_K_eV": {"Gd": -4.73, "Ga": -0.18}, "in_equilibrium_with": ["solid Gd₃Ga₅O₁₂ from the Materials Project"]}}, "structure": {"cell": {"a": 12.255, "b": 3.039, "c": 5.808, "beta": 103.81}, "sites": [["Ga", "4i", 0.0905, 0, 0.2948], ["Ga", "4i", 0.3413, 0, 0.1855], ["O", "4i", 0.1642, 0, 0.6092], ["O", "4i", 0.1733, 0, 0.0635], ["O", "4i", 0.4963, 0, 0.7562]], "relaxed_in": "r²SCAN", "starting_structure": "a measured one from the Crystallography Open Database"}, "ground_state": {"method": "r²SCAN", "program": "our DFT code", "energy_above_hull_meV_per_atom": 0, "magnetic_order": "none"}, "notes_on_the_results": {"notes": ["Charges from +2 to −2 were calculated, in a supercell of 80 atoms whose images lie 9.5 Å apart. There, at one mean-value k-point, away from Γ, VASP relaxed 75 defect structures with PBEsol, and then, with r²SCAN, the best at each charge that the defect held. A relaxation stops, often at its first step in the second functional, once it is predicted to gain under 4 meV more in the first or 8 meV in the second, and that gain is counted. One that runs out of steps may have up to 50 meV left. The size correction (after Kumagai and Oba) uses a static permittivity of 10.0 to 12.4 by axis. Each of two sites of Ga had its own search through the charges. The numbers here are for the site Ga2, on which the defect costs least in r²SCAN, to within 0.1 eV, in mid-gap.", "Aligned by the mean electrostatic potential, HSE06's valence-band top lies 0.85 eV below r²SCAN's, and its conduction-band bottom 0.33 eV above r²SCAN's, whose gap is 3.00 eV with the supercell's settings. Unless it is said below, a deep level stays put while those edges move, so its depth changes by that edge's shift.", "The formation energies and levels are from single points in our DFT code with r²SCAN, at the same k-point, on the structures that VASP relaxed: the perfect cell's and the defect's at charges of +2 and 0. The elements' energies are our DFT code's too, as the chemical potentials are. The structures, the spins, the orbitals that decide which states count, the trapped hole's binding, the changes in the larger supercell and the relaxation that follows a capture are VASP's. So are r²SCAN's own gap and band edges above, and the energy by which the perfect crystal traps a carrier, which therefore compares only roughly with the energies here. Any other structure's energy is VASP's, plus the two codes' difference at the nearest of those charges. In our DFT code, Gd's seven 4f electrons are in the valence, with their spins parallel to any others.", "With r²SCAN, VASP also relaxed the states that are stable or nearly so in a larger supercell, of 160 atoms whose images lie 12.2 Å apart, and corrected them likewise. That changed their energies by −0.02 eV at +1 with the hole trapped, −0.01 eV at +1 with the hole trapped in another way and −0.04 eV at 0. The results include those changes, while the structures, the relaxation that follows a capture and any other state's energy are the first cell's. Counting from the valence-band top, the first cell alone gave (+1/0) at 0.73 eV. Not all of that is settled.", "At a charge of 0, it has 6 O at 2.17 to 2.35 Å, where Ga had 6 O at 1.94 to 2.08 Å, and lies 0.3 Å off the site. At a charge of +1 the defect has the localised hole. It is shared by two O, which close from 2.77 to 2.35 Å and hold 49% and 35% of its orbital.", "The following capture's numbers are only for information, and aren't settled, since the energy of one of its two charges isn't. At a charge of +1 the defect can capture an electron from the conduction-band bottom, which frees 3.47 eV. The atoms then move, by 2.1 amu^½ Å in mass-weighted distance, and give 1.18 eV to phonons, so the emission peaks at 2.29 eV. Of that relaxation, 0.34 eV is the correction for the cell's size, mostly for the ions' polarisation beyond it. The motion and its forces are only those within the cell. By the forces that set off that motion, the phonons' mean energy is 58 meV, and so the Huang–Rhys factor is 20. That makes the band 0.62 eV wide at half its height in the cold, and 0.69 eV at 300 K. The two states' parabolas cross 1.1 eV up, which is the classical barrier to capture without light. Any error in HSE06's gap passes into these energies.", "In VASP the 4f electrons of Gd are held in the core, so any band edge, level or trapping that they would bring is left out.", "The levels on the other site are only for information, and are from r²SCAN's energies in the first supercell, counted from HSE06's valence-band top. On Ga1 it costs 0.71 eV more in mid-gap, and has (+1/0) at 0.86 eV.", "A hole traps itself beside it by 0.71 eV, and in the perfect crystal by 0.67 eV, both by VASP, so the defect hardly binds it, and the energy and levels at a charge of +1 aren't counted.", "These numbers aren't settled, and are only for information. With the Fermi level at the valence-band top, the formation energy came out at 2.03 eV at a charge of +2 and 1.00 eV at +1. A localised carrier's energy is from an orbital of the distorted cell without it, and moves with its band edge from r²SCAN to HSE06. Counted from the valence-band top, the runs put the level (+1/0) at 0.71 eV.", "This defect has settled charges or levels only in r²SCAN, so no other functional confirms them. The defect wasn't calculated in DD-RSH-CAM."]}, "run_times": {"this_property": ["Our DFT code, r²SCAN single point, 4 runs: from 14 s (10 atoms, 96 k-points) to 82 s (80 atoms, 1 k-point, spin-polarised) on 4 vCPUs (Intel Xeon), summing to 3.7 min.", "Our DFT code, HSE06 single point with band energies (10 atoms, 72 k-points, bands at 5 k-points): 32 s on 16 vCPUs (Intel Xeon).", "Our DFT code, r²SCAN single point with band energies (10 atoms, 200 k-points, bands at 4 k-points): 5 s on 4 vCPUs (Intel Xeon).", "Our DFT code, r²SCAN DFPT Γ-point phonons, permittivity and Born charges with their ground state (10 atoms, 96 k-points, further k-points of its own for the field's response): 20 s on 16 vCPUs (Intel Xeon).", "pydefect, finite-size charge corrections, 84 runs: 2 to 5 s each on 4 vCPUs, summing to 3.9 min.", "Its runs, timed or not, include those on the perfect crystal, and any on an element, but not those behind its hull of competing phases."]}}